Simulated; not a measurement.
{"formula": "HfPd6Sn", "space_group": "P4/mmm", "property": "Bader charges", "method": {"name": "r²SCAN, with Bader's analysis of the density", "program": "our DFT code", "known_error": "In our tests on over 100 crystals, our DFT code's and VASP's mean charges of an element differed by 0.01 e in the median, and by about 0.3 e at most, in perchlorates, where our DFT code's match a calculation with all the electrons."}, "notes": ["Sites are numbered by element in the order of the structure's list, and are given only where an element's atoms differ by 0.05 e or more.", "A Bader charge is not an oxidation state: in a salt it's usually smaller, and in an alloy it also counts how the atoms share the space.", "Our own script averages the atoms' charges, and gives any maximum of the density on a bond between two like atoms of a non-metal or metalloid to those atoms.", "Electrons between the atoms, as in an electride, count as an atom's unless the density has a maximum there.", "The values leave out spin–orbit coupling."], "structure": {"cell": {"a": 3.994, "c": 7.978}, "sites": [["Hf", "1a", 0, 0, 0], ["Pd", "1c", 0.5, 0.5, 0], ["Pd", "1d", 0.5, 0.5, 0.5], ["Pd", "4i", 0, 0.5, 0.2455], ["Sn", "1b", 0, 0, 0.5]], "relaxed_in": "r²SCAN", "starting_structure": "a calculated one, made by putting other elements into a structure from the Materials Project or the Crystallography Open Database and relaxing it with the learned potential PET-OMat"}, "values": {"mean_charges_e": {"Hf": 1.86, "Pd": -0.45, "Sn": 0.82}, "charges_of_unlike_sites_e": {"Pd1": -0.55, "Pd2": -0.33, "Pd3": -0.45}, "mean_basin_volumes_Å3": {"Hf": 12.3, "Pd": 16.5, "Sn": 15.8}}, "ground_state": {"method": "r²SCAN", "program": "our DFT code", "energy_above_hull_meV_per_atom": 0, "magnetic_order": "none"}, "run_times": {"this_property": ["Our DFT code, r²SCAN single point with Bader charges (8 atoms, 648 k-points): 23 s on 4 vCPUs (AMD EPYC)."]}}